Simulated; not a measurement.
{"formula": "BaSn3Te4", "space_group": "Cmmm", "property": "spin–orbit splittings at the band edges", "method": {"name": "r²SCAN with spin–orbit coupling", "program": "dft", "known_error": "In our tests on 11 semiconductors with no atom heavier than tellurium, r²SCAN's split-off energies were typically 5% under the measured ones (in Carrier and Wei, arXiv:cond-mat/0403409), while its gaps are usually too narrow, and its spin splittings have had only one test against measurement (Sakano et al., arXiv:1205.3005)."}, "notes": ["The bands, and so the gap, were made self-consistent with spin–orbit coupling, with no atom moved.", "The crystal has an inversion, which with time reversal keeps every level twofold, so no band's spins are split.", "Coordinates of k are in the reciprocal axes of the conventional cell.", "The remaining notes are on the crystal's structure and ground state.", "The ground state's two gaps alone don't show whether spin–orbit coupling has inverted the bands.", "With spin–orbit coupling a gap in r²SCAN+rVV10 is usually too narrow, unless the bands are inverted, so it needn't be nearer the real one than the gap without."], "caution": "Some of these results are doubtful; see the notes after them.", "values": {"r²SCAN_gap_without_the_coupling_eV": 0.46, "r²SCAN_gap_with_the_coupling_eV": 0.23, "valence_top_at": "Γ", "conduction_bottom_at": "zone-boundary point k = (0, 1, 0.5)", "valence_spin_splitting_meV": 0, "valence_spin_splitting_coefficient_α_eV_Å": 0, "conduction_split_off_energy_eV": 0.42, "conduction_spin_splitting_meV": 0, "conduction_spin_splitting_coefficient_α_eV_Å": 0}, "structure": {"cell": {"a": 9.276, "b": 13.056, "c": 4.595}, "sites": [["Ba", "2a", 0, 0, 0], ["Sn", "2b", 0.5, 0, 0], ["Sn", "4f", 0.25, 0.25, 0.5], ["Te", "4h", 0.2671, 0, 0.5], ["Te", "4i", 0, 0.2589, 0]], "relaxed_in": "r²SCAN+rVV10", "starting_structure": "a calculated one from the Alexandria database"}, "ground_state": {"method": "r²SCAN+rVV10", "program": "dft", "energy_above_hull_meV_per_atom": 63, "magnetic_order": "none"}, "notes_on_the_results": {"notes": ["In so narrow a gap the coupling may have inverted the bands, which this calculation doesn't check.", "Without the coupling, the conduction edge at the zone-boundary point k = (0, 1, 0.5) has three levels within 229 meV. With it, the second pair of levels there lies 374 meV higher than the first, and the third 531 meV higher. That fits one threefold level which the crystal field has split, with a split-off energy of 423 meV, though the levels' orbitals weren't examined.", "Without the coupling, the valence edge isn't a threefold level that lies clear of the other bands, so it gets no split-off energy.", "The remaining notes are on the crystal's structure and ground state.", "In r²SCAN+rVV10, a gap as narrow as this crystal's is often half the real one, or less."]}, "run_times": {"this_property": ["r²SCAN single point, 2 runs (8 atoms): 8 s (32 k-points) and 19 s (128 k-points) on 4 vCPUs (AMD EPYC).", "r²SCAN single point with band energies (8 atoms, 105 k-points, bands at 86 k-points): 10 s on 16 vCPUs (AMD EPYC).", "r²SCAN single point with band energies (8 atoms, 105 k-points, bands at 8 k-points): 13 s on 4 vCPUs (AMD EPYC).", "r²SCAN+SOC single point with band energies (8 atoms, 54 k-points, with a search for the band edges over many further k-points): 13 s on 16 vCPUs (AMD EPYC).", "Together these used 8.8 vCPU-minutes."]}}